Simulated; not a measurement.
{"formula": "KCoTiSe3", "space_group": "P2_1/m", "property": "band gap", "method": {"name": "HSE06, without phonons or spin–orbit coupling", "program": "dft", "known_error": "In our tests on 44 magnetic insulators of 3d metals, HSE06 missed the measured gap, mostly an edge of absorption, by 0.7 eV on average, and was usually too wide."}, "notes": ["HSE06's band edges were sought on its k-mesh, at points where the ground state's bands lie at or near their edges, and where its own levels pointed to a narrower gap. So a place that symmetry doesn't fix is usually taken from those bands, and is only rough.", "HSE06 can open a false gap in a magnetic chalcogenide, pnictide or intermetallic compound of V, Cr, Fe, Co or Ni that is really a metal, or make a real gap far too wide: in one of our tests three times the measured one.", "Coordinates of k are in the reciprocal axes of the conventional cell.", "The remaining notes are on the crystal's structure and ground state.", "r²SCAN's large moments can open a gap in a chalcogenide or pnictide of Fe, Co or Ni that is really a metal, as FeSe is, though a real gap may also be over twice as wide.", "r²SCAN can choose the wrong magnetic order, or give one to a crystal that really has none."], "caution": "The crystal's structure or ground state is in some doubt; see the notes after the results.", "values": {"band_gap_eV": 0.83, "gap_type": "indirect", "valence_top_at": "near k = (0.48, 0.07, −0.46)", "conduction_bottom_at": "zone-boundary point k = (0, 0, 0.5)", "least_direct_gap_eV": 0.94, "least_direct_gap_at": "Γ"}, "structure": {"cell": {"a": 8.589, "b": 3.728, "c": 9.549, "beta": 113.27}, "sites": [["K", "2e", 0.2358, 0.25, 0.254], ["Co", "2e", 0.0789, 0.25, 0.607], ["Ti", "2e", 0.6923, 0.25, 0.1648], ["Se", "2e", 0.1144, 0.25, 0.8654], ["Se", "2e", 0.5313, 0.25, 0.8628], ["Se", "2e", 0.7717, 0.25, 0.4497]], "relaxed_in": "r²SCAN", "starting_structure": "a calculated one from the Alexandria database"}, "ground_state": {"method": "r²SCAN", "program": "dft", "energy_above_hull_meV_per_atom": 0, "band_gap_eV": 0.35, "magnetic_order": "antiferromagnetic"}, "notes_on_the_results": {"notes": ["The remaining notes are on the crystal's structure and ground state.", "Against the structure on which the magnetic orders were first compared, the lowest one's relaxation strains the crystal by up to 1.1% and shifts atoms by up to 0.12 Å."]}, "run_times": {"this_property": ["HSE06 single point with band energies, 2 runs (12 atoms, 30 k-points, bands at 9 k-points, spin-polarised): 90 s to 3.0 min each on 16 vCPUs.", "PBEsol+U single point, 8 runs (12 atoms, 12 k-points, spin-polarised): 16 to 33 s each on 4 vCPUs (Intel Xeon), summing to 3.2 min.", "PBEsol+U search for the lowest filling of the orbitals (12 atoms, 12 k-points, spin-polarised, light settings): 6.5 min on 4 vCPUs (Intel Xeon).", "Together these used 1.8 vCPU-hours."]}}